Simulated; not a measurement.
{"formula": "NiMnP2O7", "space_group": "C2", "property": "lattice thermal conductivity", "of": {"temperature_K": 600}, "method": {"name": "the phonons' Boltzmann equation with three-phonon, four-phonon and isotope scattering but none by spins, and wave-like tunnelling between branches, on forces from r²SCAN+U", "program": "The DFT code, phono3py 4.13 and FourPhonon 1.3, with our own scripts for the force constants", "known_error": "In our tests near 300 K, some in PBEsol, crystals that were too anharmonic for this method or had imaginary modes came out at 0.3 to 4 times the measured value."}, "notes": ["The crystal is taken as perfectly ordered, and any mixing of its elements on one kind of site, as in a solid solution, would usually lower the conductivity, and greatly if their masses differ widely.", "The forces are those of the antiferromagnetic state that was calculated, at 0 K. Heat that the spins carry is left out, and so is their scattering of phonons. That scattering would lower the lattice's part, above all where the spins are disordered. In our test at 300 K, MnF₂, MnO and MnTe, and NiO and Fe₂O₃ with a U, came out at 0.7 to 1.4 times their measured conductivities, but Cr₂O₃ at 3.4 times.", "An element's sites are numbered in the order in which the structure lists them.", "Wavevectors q are in the reciprocal axes of the conventional cell.", "The remaining notes are on the crystal's structure and ground state.", "In our tests on oxides, the gap in r²SCAN with a U missed measured ones by 0.5 eV on average, and was about as often too wide as too narrow.", "r²SCAN+U can choose the wrong magnetic order, or give one to a crystal that really has none."], "caution": "Some of these results are doubtful; see the notes after them.", "structure": {"cell": {"a": 6.536, "b": 8.378, "c": 4.507, "beta": 102.61}, "sites": [["Ni", "2a", 0, 0, 0], ["Mn", "2a", 0, 0.3781, 0], ["P", "4c", 0.2157, 0.6757, 0.4094], ["O", "2b", 0, 0.6331, 0.5], ["O", "4c", 0.1265, 0.1837, 0.2872], ["O", "4c", 0.2023, 0.8316, 0.2365], ["O", "4c", 0.2461, 0.5313, 0.2155]], "relaxed_in": "r²SCAN+U (U = 2.4 eV on Ni and 1.7 eV on Mn)", "starting_structure": "a calculated one from the Materials Project"}, "values": {"conductivity_W_per_m_K": null}, "ground_state": {"method": "r²SCAN+U", "program": "dft", "energy_above_hull_meV_per_atom": 0, "magnetic_order": "antiferromagnetic"}, "notes_on_the_results": {"notes": ["The conductivity isn't settled, since at 600 K the calculated widths of its phonons are on average 12.4% of their frequencies, and we trust this perturbation theory only up to 8%. Without four-phonon scattering, whose calculated rates are unsure once they are so high, the mean width would be 6.3%. The fitted force constants give no imaginary phonon.", "The solution itself came to 1.41 W/(m K), as a mean over directions. That and the figures below may be far off, and count as no values. In our tests, crystals that were too anharmonic mostly came out at 0.4 to 0.9 times their measured conductivities, but CuI at 4 times. The force constants were fitted to the forces in 70 randomly displaced supercells, with Born charges found by perturbation theory with PBEsol+U, on the crystal as relaxed in that, with a U of 3.9 eV on Mn and 6.2 eV on Ni.", "By direction, the solution came to 1.47 W/(m K) along a, 1.34 along b and 1.40 along c, and its principal values are 1.34, 1.38 and 1.50. The lowest lies along b.", "The heat capacity is 3.28 MJ/(m³ K). In displacements as large as classical thermal motion's, the cubic forces are 19% of the harmonic ones. The strongest bonds set that figure, which says little of a loosely held atom. Over all the modes, most of which carry little heat, the phonons' widths are on average 12.4% of their frequencies, and would be 6.3% without four-phonon scattering. Four-phonon collisions make 33% of the scattering of those that carry the heat.", "Half of the heat is carried by phonons below 140 cm⁻¹, and nine tenths below 534, in a spectrum that reaches 1207 and whose widest gap runs from 723 to 931. Half is carried by free paths of over 0.80 nm, in modes that hold 3.1% of the heat capacity. Half is carried by phonons that are faster than 2.6 km/s, and half by those that live longer than 0.39 ps. These medians follow whichever modes still carry the heat, so more scattering can raise them.", "By frequency, in steps of 100 cm⁻¹ from zero, the shares of the heat are 43, 20, 15, 6, 4, 7, 0 and 0%, with 5% above 800. By branch, counted from the lowest at each wavevector, the first 6 carry 11, 19, 16, 4, 4 and 2%, and the other 27 together 44%.", "These are the 8 modes with the largest shares of the heat on this mesh of 770 wavevectors, each with its number of equivalent wavevectors, its frequency, speed and lifetime, and their joint share: branch 3 at q = (0, 1/5, 0), ×2, 57 cm⁻¹, 6.9 km/s, 4.4 ps, 5.6%; branch 3 at q = (1/7, 0, 0), ×2, 59 cm⁻¹, 7.6 km/s, 3.1 ps, 4.4%; branch 2 at q = (0, 0, 1/11), ×2, 32 cm⁻¹, 4.7 km/s, 5.8 ps, 2.7%; branch 2 at q = (1/7, 0, −1/11), ×2, 36 cm⁻¹, 3.9 km/s, 7.8 ps, 2.7%; branch 1 at q = (1/7, 1/5, 0), ×4, 43 cm⁻¹, 4.3 km/s, 2.9 ps, 2.4%; branch 1 at q = (0, 1/5, 1/11), ×4, 34 cm⁻¹, 3.4 km/s, 3.0 ps, 1.5%; branch 3 at q = (0, 0, 1/11), ×2, 50 cm⁻¹, 7.2 km/s, 1.1 ps, 1.2%; branch 1 at q = (0, 0, 1/11), ×2, 29 cm⁻¹, 4.2 km/s, 3.0 ps, 1.2%. The modes nearest Γ also stand for the longer waves that the mesh misses, so their shares, and those of the lowest frequencies, depend on the mesh. The four-phonon rates are sampled at random, so the lifetime and share of a mode that is scattered mostly that way can be far off.", "It would be 47% higher without four-phonon scattering, the same with one isotope of each element, and the same by relaxation times, which treat every collision as resisting the flow. Tunnelling between modes gives 52% of it, or 0.74 W/(m K), which is left out of the shares of the heat above. Our own correction for the longest sound waves, which phono3py's mesh samples poorly, gives 6% of the conductivity. In grains of 100 nm, whose walls scatter every phonon, it is 1.36 W/(m K), or 96% as much. That includes 0.74 W/(m K) of tunnelling, which was calculated again with the walls' scattering added to the modes' widths. Of the heat in those grains, tunnelling aside, half is carried below 153 cm⁻¹ and nine tenths below 540, and the lowest three branches carry 42%. With tunnelling, the conductivity within such a grain is 1.43 W/(m K) along a, 1.29 along b and 1.35 along c. Tunnelling isn't calculated again for the mean values without four-phonon scattering and with one isotope of each element, but is held at 0.74 W/(m K).", "By the fitted force constants, the lowest optical mode at Γ is 85 cm⁻¹, with 75% of its kinetic energy on Mn and 16% on O; and the lowest mode of the waves that double the cell, at q = (1/2, 1/2, 1/2), is 58 cm⁻¹, with 69% of its kinetic energy on O (36% on O1 and 19% on O3), 12% on P and 12% on Ni. A mode can be low because its atoms are heavy, so these shares needn't show which atom is held most loosely.", "At 600 K its phonons are strongly damped. Heat then also shifts their frequencies, which is left out, and can change the value by a third or more.", "A separate calculation of its harmonic spectrum, by frozen waves, found no imaginary mode at its own wavevectors."]}, "run_times": {"this_property": ["Drawing of randomly displaced supercells: 2 s on 4 vCPUs (AMD EPYC).", "r²SCAN+U single point, 74 runs (spin-polarised): from 11 s (66 atoms, 4 k-points) to 53 s (110 atoms, 2×2×2 k-mesh) on 16 vCPUs, summing to 33 min.", "PBEsol+U single point (22 atoms, 40 k-points, spin-polarised): 21 s on 4 vCPUs (AMD EPYC).", "PBEsol+U single point (22 atoms, 144 k-points, spin-polarised): 19 s on 16 vCPUs (AMD EPYC).", "PBEsol+U relaxation (22 atoms, 40 k-points, spin-polarised, 6 steps): 16 s on 16 vCPUs (AMD EPYC).", "PBEsol+U single point with band energies, 3 runs (22 atoms, 144 k-points, spin-polarised): from 25 s (bands at 20 k-points) to 35 s (bands at 110 k-points) on 16 vCPUs (AMD EPYC), summing to 86 s.", "PBEsol+U DFPT permittivity and Born charges with their ground state (22 atoms, 40 k-points, further k-points of its own for the field's response, spin-polarised): 45 s on 16 vCPUs (AMD EPYC).", "phono3py and FourPhonon, phonon Boltzmann transport with three-phonon scattering and randomly sampled four-phonon processes, after a fit of force constants to given forces (11 atoms, 770 three-phonon q-points): 6.7 min on 16 vCPUs (Intel Xeon).", "Together these used 11 vCPU-hours."]}}